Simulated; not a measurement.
{"formula": "Cu2SeF", "space_group": "C2/m", "property": "optical response and colour of a metal", "method": {"name": "r²SCAN", "program": "dft", "known_error": "In our tests on 21 metals, its reflectance near 633 nm missed the measured one by 4 percentage points in the median, but by 19 to 28 in copper, TiN and AuAl₂, and in an earlier test by 38 in VN."}, "notes": ["The spectrum is that of independent particles, without local fields or spin–orbit coupling. The free electrons' damping isn't calculated, but taken as 0.1 eV. The transitions between bands are smeared by 0.1 eV, and their lifetimes, which would smooth peaks and dips, are left out.", "A reflectance is a flat surface's at normal incidence, and the colour is that of its mirror reflection in daylight. They and ε are means over polarisations. The film is free-standing and has that mean ε, and the sunlight is AM1.5G. The sphere is far smaller than the wavelength, and a value for a range is a mean over photon energy. The dip is the lowest clear local minimum from 390 to 750 nm, and its place is only rough.", "r²SCAN puts the filled d bands of Cu too high, so any transitions from them begin too low, in a true metal by some tenths of an eV.", "The lowest plasmon is taken as the first energy at which ε₁ rises through zero with an ε₂ under 2, or under 5 if that zero is sharp. The strongest peak of energy loss can lie far higher. Over 8 eV ε₁ often grazes zero, so the plasmon can be many eV wide, and another zero could have counted. Its energy hasn't been tested against measurement."], "structure": {"cell": {"a": 12.494, "b": 4.096, "c": 5.086, "beta": 113.21}, "sites": [["Cu", "4i", 0.1254, 0, 0.377], ["Cu", "4i", 0.3094, 0, 0.0201], ["Se", "4i", 0.095, 0, 0.8419], ["F", "4i", 0.3286, 0, 0.5885]], "relaxed_in": "r²SCAN", "starting_structure": "a calculated one from the Alexandria database"}, "values": {"unscreened_plasma_energy_of_free_electrons_eV": 3.38, "least_unscreened_plasma_energy_over_polarisations_eV": 1.43, "polarisation_of_plasmon_and_onset": "in the direction in which the crystal conducts best", "lowest_plasmon_eV": 16.03, "interband_onset_eV": null, "reflectance_percent": {"450 nm": 13, "550 nm": 22, "633 nm": 34, "650 nm": 36}, "permittivity_at_633_nm": {"ε1": -0.97, "ε2": 3.6}, "dip_in_reflectance": {"wavelength_nm": 420, "reflectance_percent": 12}, "interband_ε2": {"0.5 eV": 23, "0.75 eV": 23, "1 eV": 15, "1.25 eV": 8.3, "1.5 eV": 6.8, "2 eV": 3.4, "3 eV": 1.7, "5 eV": 4.4}, "plasmonic_quality_−ε1/ε2_at_633_nm": 0.27, "colour_CIELAB": {"L*": 55, "a*": 12, "b*": 21, "C*": 24}, "sunlight_absorbed_by_an_opaque_piece_percent": 53, "daylight_through_a_10_nm_film_percent": 74, "width_of_hyperbolic_range_eV": 0.0, "absorption_of_a_small_sphere_in_water_um2_per_um3": {"400 to 700 nm": 25, "700 to 1350 nm": 21}, "mean_interband_ε2_from_800_to_2500_nm": 15}, "ground_state": {"method": "r²SCAN", "program": "dft", "energy_above_hull_meV_per_atom": 101, "magnetic_order": "none"}, "notes_on_the_results": {"notes": ["The free electrons' plasma energy is 3.38 eV (4.2 along c, 3.8 along b and 1.4 perpendicular to the bc plane). The plasmon is given for light polarised in the direction in which the crystal conducts best. That polarisation's ε₁ first rises through zero at 2.29 eV, but with an ε₂ of 2.1 that is too damped to count as a plasmon. With such a loss a zero counts only if its width is under a fifth of its energy, and this one's width is 1.14 eV. The lowest zero that is sharp, or has little loss, is the plasmon at 16.03 eV.", "Up to 8 eV, the mean ε₂ of the transitions between bands has a local peak of 6.5 at 4.4 eV. For light polarised in the direction in which the crystal conducts best, the ε₂ of the transitions between bands is already over 1 at 0.3 eV, the lowest energy that is looked at, so no onset is given. But it falls under 1 higher up. Counting only energies below 5 eV, it stays there longest from 2.54 eV, and that stretch ends at 3.34 eV. A clear window, in which it stays under 1 just above the plasmon, is looked for only where the plasmon lies under 5 eV.", "At 633 nm, depending on the polarisation, the reflectance runs from 28 to 38%, a contrast of 10 points.", "Between 0.5 and 5 eV, a small sphere of it in water absorbs with its most prominent peak at 1.57 eV, where its cross-section for each volume is 47 μm² per μm³ and ε is −3.2 + 1.9i for the polarisation that absorbs most. The sphere's plasmon needs ε₁ near −3.5 and a small ε₂.", "From 0.3 eV, the lowest energy that is looked at, to 0.87 eV, ε₁ is negative for one polarisation and positive for another, and that is the widest of several such stretches. But to count as hyperbolic it has to be larger in size than ε₂ in both, and no such range is 0.05 eV wide. Within that stretch it comes nearest at 0.32 eV, where ε is −148 + 67i along c and 31 + 38i perpendicular to the bc plane."]}, "run_times": {"this_property": ["r²SCAN single point with independent-particle optics (8 atoms, 540 k-points, 270-point k-mesh for the optics, 99 bands, k·p interpolation between the k-points): 85 s on 4 vCPUs (AMD EPYC)."]}}